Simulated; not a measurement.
{"formula": "Cs2Cu5Se4", "space_group": "Cmcm", "property": "plasma frequency and Fermi velocity", "method": {"name": "r²SCAN", "program": "The DFT code and BoltzTraP2 26.3.1", "known_error": "In our tests on 28 metals, its plasma frequencies missed the measured ones by 13% in the median and were mostly too high, most of all in the magnets Fe and FeSn, at 1.7 and 2.6 times the measured."}, "notes": ["BoltzTraP2 interpolated the bands from 1335 irreducible k-points. The sums over the Fermi surface are at 300 K, without spin–orbit coupling. The plasma frequency is Drude's, unscreened. All electrons are taken to have one mean free path λ, which isn't calculated. Correlations that make electrons heavier are left out."], "caution": "Some of these results are doubtful; see the notes after them.", "values": {"plasma_frequency_eV": 1.64, "rms_fermi_velocity_1e5_m_per_s": 2.47, "resistivity_times_mean_free_path_1e-16_ohm_m2": 50.2, "lowest_plasma_frequency_eV": 0.32, "highest_plasma_frequency_eV": 2.73, "resistivity_times_mean_free_path_along_best_axis_1e-16_ohm_m2": 19.4, "resistivity_times_mean_free_path_along_worst_axis_1e-16_ohm_m2": 647}, "structure": {"cell": {"a": 3.982, "b": 19.602, "c": 13.2}, "sites": [["Cs", "4a", 0, 0, 0], ["Cs", "4c", 0, 0.1399, 0.25], ["Cu", "4c", 0, 0.9132, 0.25], ["Cu", "8f", 0, 0.216, 0.5414], ["Cu", "8f", 0, 0.3496, 0.1586], ["Se", "4c", 0, 0.4778, 0.25], ["Se", "4c", 0, 0.7916, 0.25], ["Se", "8f", 0, 0.3418, 0.5196]], "relaxed_in": "r²SCAN", "starting_structure": "a calculated one from the Materials Project"}, "ground_state": {"method": "r²SCAN", "program": "dft", "energy_above_hull_meV_per_atom": 12, "magnetic_order": "none"}, "notes_on_the_results": {"notes": ["The plasma frequency is 2.73 eV along a, 0.71 along c and 0.32 along b, with a root mean square of 1.64. On their own k-mesh, these sums have 0.39 states per eV and atom at the Fermi level.", "The resistivity times λ is 19.4 × 10⁻¹⁶ Ω m² along a, 153 along c and 647 along b, with a harmonic mean of 50.2.", "Its free electrons move almost only along one direction. Such a metal often opens a gap by a Peierls distortion, which needs a larger cell or less symmetry than the relaxation allows.", "The remaining notes are on the crystal's structure and ground state.", "The ground state's Fermi level lies about 0.4 eV below a gap of about 1.0 eV, with 2 holes between them for every 22 atoms."]}, "run_times": {"this_property": ["r²SCAN single point with band energies, 11 runs (22 atoms, 80 k-points): from 20 s (bands at 34 k-points) to 93 s (bands at 445 k-points) on 16 vCPUs (AMD EPYC), summing to 12 min.", "BoltzTraP2, band interpolation and Boltzmann transport, 5 runs (22 atoms, 10 bands): from 2 s (34 irreducible k-points) to 9 s (1,335 irreducible k-points) on 4 vCPUs (Intel Xeon), summing to 18 s.", "Together these used 3.2 vCPU-hours."]}}